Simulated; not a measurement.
{"formula": "AlPTe4", "space_group": "P-42c", "property": "electric field gradients and quadrupole couplings", "method": {"name": "r²SCAN+rVV10", "program": "dft", "known_error": "In our tests on 74 crystals, 83 quadrupole couplings of various elements lay typically 10% from the measured ones, and within 25% four times in five, though small ones can be far off."}, "notes": ["The gradients are for atoms at rest. Vzz is the tensor's principal value of largest size. A coupling is the size of eQVzz/h, for the isotope's tabulated quadrupole moment Q (Stone, IAEA, INDC(NDS)-0833, 2021).", "Spin–orbit coupling is left out, which can move the gradients at and beside Te. In our tests it moved some heavy elements' by next to nothing, and Bi's in Bi₂Se₃ by over half.", "The remaining notes are on the crystal's structure and ground state.", "Without spin–orbit coupling, a narrow gap in r²SCAN+rVV10 of a compound of Sb, Te, Hg or Tl can be too wide as well as too narrow."], "caution": "The crystal's structure or ground state is in some doubt; see the notes after the results.", "values": {"sites": {"Al": {"Vzz_1e21_V_per_m2": -1.01, "asymmetry": 0.77, "Vzz_axis": "at right angles to c", "isotope": "27Al", "quadrupole_coupling_size_MHz": 3.57, "highest_NQR_line_MHz": 0.979}, "P": {"Vzz_1e21_V_per_m2": -0.51, "asymmetry": 0.02}, "Te": {"Vzz_1e21_V_per_m2": 70.1, "asymmetry": 0.34}}}, "structure": {"cell": {"a": 6.741, "c": 9.166}, "sites": [["Al", "2a", 0, 0, 0.25], ["P", "2b", 0.5, 0, 0.25], ["Te", "8n", 0.1922, 0.2603, 0.5922]], "relaxed_in": "r²SCAN+rVV10", "starting_structure": "a guess, made by putting other elements into another crystal's structure, and relaxing or resizing it with learned potentials"}, "ground_state": {"method": "r²SCAN+rVV10", "program": "dft", "energy_above_hull_meV_per_atom": 109, "magnetic_order": "none"}, "notes_on_the_results": {"notes": ["By Löwdin's projections, Al's p orbital along the axis of Vzz holds 0.63 electrons, and the two across it 0.61 each on average. These counts move charge from anions to cations, so they compare only between sites with like neighbours, and to about 0.03 electron. In our tests an imbalance of under 0.2 electron followed the gradient poorly.", "The remaining notes are on the crystal's structure and ground state.", "Learned potentials relaxed some other structures of this formula and put them higher, and DFT didn't calculate them, so one may still be lower."]}, "run_times": {"this_property": ["r²SCAN+rVV10 single point with electric field gradients (12 atoms, 96 k-points): 29 s on 4 vCPUs (AMD EPYC).", "r²SCAN+rVV10 single point (12 atoms, 96 k-points): 37 s on 4 vCPUs (AMD EPYC).", "Together these used 4.4 vCPU-minutes."]}}